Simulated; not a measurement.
{"film": "amorphous In–Ga–Zn oxide (In:Ga:Zn = 1:2:1)", "defect": "a proton", "series": "Protons in whole cells of amorphous In–Ga–Zn oxides, from film to film", "method": "Plane-wave PAW DFT in our DFT code, at the one k-point (¼, ¼, ¼) and at the film's own fixed lattice. r²SCAN found the structures, with the middle of a smooth cutoff at 330 eV in the searches and then at 540 eV. HSE06, DD-PBE0 and HISS are single points at those structures, at 510 eV. DD-PBE0 has 1/ε∞ = 0.287 of exact exchange, by the film's calculated ε∞, and HISS is a double range-separated hybrid. An even number of electrons was relaxed without spin, and then tested for a lower magnetic state in r²SCAN, but not in the hybrids. \"HSE06, relaxed\" has each structure converged again in HSE06. The search alone was at the k-point (½, ½, ½). A site is named by the metals about its O in the perfect film. The proton was relaxed from three starts on every O, and from more on the lower ones, with no anneal of the film. The hydride was relaxed in holes throughout the cell, and again about the lowest. A minimum or a hop wasn't kept if its atoms that move over 0.5 Å are 20 or more, and form a chain across the cell, and so join their own images. A glass can relax for good when it's disturbed. So at low or limiting minima the defect was undone and the film relaxed, and any gain of over 0.05 eV was added back there, and at each minimum that is nearer to that film than to the first. That test can miss a gain, so a low site may still owe some of its depth to one. It can also find a gain that a form hadn't taken, which puts that form too high. At −1, H was also searched throughout the cell as a hydroxyl beside two electrons that metals trap, mostly by drawing two metals together as the O between them made way. That search was at (¼, ¼, ¼), and passed over any form whose undoing left the glass itself lower. Each such form has its own correction for images. It had no hops, so how fast it arises is unknown. The table's energies are r²SCAN single points at 540 eV on the search's structures. An O's lowest minimum may also be one that the search for hops came upon, and the low sites were searched hardest. The cell's lowest were relaxed again at 540 eV. A linear fit of ours, of the hybrids' energies to interatomic distances, then picked any further minima of charge +1 that a hybrid might put under the lowest, and up to three of those were converged too. One was passed over if it lay in another relaxed film, or if its own or a neighbour's undoing showed a gain in r²SCAN, or by that fit one of over half its depth in a hybrid. No value is the fit's. A formation energy has the Fermi level at the same method's conduction edge, with the atoms at rest, counts O from ½O₂ and H from ½H₂, and has Kumagai and Oba's correction for a charge's images, as the mean over the cell's converged structures at that charge. The level is the Fermi level at which the lowest forms that were found at the two charges tie, wherever they lie in the cell. It's counted from that edge, so one in the gap is negative. Lengths, charges and harmonic wavenumbers are r²SCAN's. In, Ga and Zn count as bonded to O within 2.65, 2.35 and 2.5 Å, and to H within 2.45, 2.2 and 2.25. A bond to O is broken or made if it passes that by 0.15 Å on both sides.", "film's_making": "The film is modelled by 8 cubic, periodic and stoichiometric cells of 171 atoms, with no surface and no hydrogen of their own. A learned potential cooled each from a melt, at 10 K/ps from 1,900 to 700 K, at no pressure. r²SCAN relaxed the cells to zero pressure, though a cube keeps a shear stress of about 1 GPa, and aged them: it put a vacancy (neutral, and +2) or a proton at each O, or a hydride beside each metal atom, relaxed, undid that and relaxed again, and kept any form that was over 0.04 eV lower with no O–O or metal–metal bond. A wider search can still find lower ones. A sputtered or ALD film isn't made so, and its structure may differ.", "known_errors": "In six cells of different compositions, r²SCAN's search for the proton went on with more starts at every O and about 70% more hops, which lowered the lowest site in one, by 0.06 eV. An anneal by a learned potential, of 32 ps at up to 900 K, then led to a deeper site in two, by 0.12 and 0.18 eV (9 and 15% of the long-range barrier), or in all six, by up to 0.5, if changes that span the cell count. None of those cells was of lowered density. Some of a site's depth in a hybrid may be a gain of the film's that r²SCAN lacks. The remaining tests were of defects at single sites in such films. Forms in five compositions were relaxed again in cells eight times as large, in r²SCAN at the lower cutoff and with no new search. Some bare vacancies then gave their electrons to the band, and fell by 0.4 to 1.5 eV (30% of r²SCAN's gap or more), so the small cell can hold forms that a film wouldn't. They were all three neutral ones whose filled level lay within 0.3 eV of the conduction edge, three of 13 from there to 0.7, and seven of nine at +1 within 0.6, but none of 13 deeper forms. With electrons kept at the defect, 39 levels moved by 0.05 eV (root mean square; 4% of that gap), and 81 formation energies by 0.06, but 20 others, in which more than five atoms move over 0.5 Å, by 0.18 (15%). At the same structures, 16 r²SCAN levels differed in VASP by 0.04 eV, and 40 formation energies by 0.07 (root mean squares; 3 and 5% of the gap). From each method's conduction edge, 29 levels lay on average 0.57 eV higher in r²SCAN than in the RPA with G₀W₀'s edge, and 0.40 higher in HSE06 (19 and 14% of G₀W₀'s gap). DD-PBE0's and HISS's differed from the RPA's by 2 and 5% of it (root mean squares), though their gaps are 17% wider. Those tests were made before the hydroxyl was searched at −1. With about twice the starts its energy stayed within 0.05 eV at 17 of 24 sites, fell at six, by up to 0.3 eV (about 25% of r²SCAN's gap), and rose at one, by 0.4. A site then also starts from the whole cell's other minima, which lowered about one in eight, by a median of 0.3 eV and up to 1.2. Others may be missed by as much. In cells eight times as large, 20 forms with two electrons trapped beside one H were relaxed again too. Five of the nine whose filled level lay over r²SCAN's conduction edge or within 0.3 eV of it gave them to the band, but none of 11 deeper ones. With their electrons kept, their levels moved by 0.05 eV (root mean square; 3% of r²SCAN's gap). With the hydroxyl, 13 r²SCAN levels differed in VASP by 0.02 eV (2% of the gap), and 11 lay on average 0.57 eV over the RPA's, HSE06's 0.36 over, DD-PBE0's 0.04 under and HISS's 0.06 over (19, 12, 1 and 2% of G₀W₀'s gap). The correction for images puts its whole charge at the H, which by a model of two point charges lowers its level by about 0.02 eV. ", "lab_check": "We found no measured thermodynamic level or formation energy of this defect in an amorphous film, so those and their trends with composition are unchecked. r²SCAN and HSE06 make H a shallow donor in crystalline ZnO, In₂O₃ and β-Ga₂O₃, as H or muonium is observed to be, while DD-PBE0 and HISS put its (+1/−1) level 0.3 eV under β-Ga₂O₃'s conduction edge. In dense amorphous InGaZnO₄ each method makes the lowest H⁺ stabler than the lowest H⁻ up to the conduction edge, in all eight cells, and in HSE06 no neutral atom was stable at any of 58 sites, as measured carriers and muons imply. A hydroxyl beside two trapped electrons, which was searched after that check, is stabler than the cell's lowest H⁺ at the edge in one of them in DD-PBE0 and HISS, and in none in r²SCAN or HSE06. With no bar set, H⁻'s filled level there (at the 50 or so sites where it stood out from the valence band) was on average 27% shallower in HSE06 than a measured state that grows with H but may be OH's, and 3 to 6% deeper in HISS and DD-PBE0. Five of hydrogen's harmonic wavenumbers in crystalline ZnO and In₂O₃ were 5.3% from measured ones in r²SCAN (root mean square, with the stretches' anharmonicity taken out), which just misses our bar of 5%. HSE06's gap of amorphous InGaZnO₄ is 21% under measured ones, and DD-PBE0's and HISS's are 8 to 9% over.", "cell": {"name": "cell 3", "atoms": "In18 Ga36 Zn18 O99", "side_Å": 12.83, "film's_density_g/cm³": 5.66, "defects_per_cm³": "5e+20"}, "table_in_r²SCAN": {"columns": "the O and its metals; and at its lowest minimum, H's distances to that O and to the next in Å, the furthest move of an atom of the film in Å, and the energy. Energies are in eV, over the table's lowest.", "rows": ["72 In3Zn 0.975 2.32 0.5 0.86", "73 Ga3 1.012 1.49 0.5 1.08", "74 GaZn2 0.964 2.61 1.0 0.37", "75 Ga3 0.985 1.69 0.3 0.90", "76 In2GaZn 1.027 1.51 0.8 0.80", "77 Ga2Zn 1.006 1.76 0.6 1.24", "78 Zn4 0.969 2.52 1.1 0.68", "79 Ga2Zn 1.069 1.41 0.7 0.80", "80 InGa2Zn 0.974 2.09 0.6 1.64", "81 In2Ga2 1.026 1.53 0.5 1.14", "82 In2Ga 0.977 2.18 0.4 0.31", "83 In2Ga 0.995 1.68 0.2 0.71", "84 InGa2Zn 1.003 1.54 0.5 0.67", "85 Ga3 0.997 1.75 0.6 1.07", "86 InGa2 1.005 1.61 0.6 0.92", "87 InGaZn2 1.021 1.59 0.4 0.87", "88 InGa3 1.015 1.46 0.4 0.61", "89 Ga3Zn 0.989 1.86 0.3 1.54", "90 Ga3Zn 0.981 1.96 0.6 1.15", "91 Zn3 0.966 2.65 1.0 0.38", "92 Ga3 0.986 2.00 0.9 1.20", "94 InGa2 1.048 1.44 0.5 0.60", "95 InGa2 1.001 1.72 0.6 1.01", "96 In2GaZn 0.980 2.08 1.6 0.96", "97 In2Ga 0.987 1.69 0.9 1.08", "98 InGaZn2 0.977 2.02 1.1 0.82", "99 Ga3 0.983 1.79 0.9 0.83", "100 InGa2 1.013 1.63 0.6 0.97", "101 InGaZn 0.992 1.81 0.3 1.20", "102 InGa2 1.006 1.57 0.3 1.38", "103 InGa2Zn 0.979 2.06 0.6 1.39", "104 InGa2 0.977 2.24 0.3 0.01", "105 GaZn3 1.013 1.66 0.5 1.50", "106 InGa2Zn 0.995 1.70 0.5 0.95", "107 In2Ga 0.977 1.90 0.8 0.48", "108 In2Ga2 0.974 2.09 1.2 0.95", "110 In2Ga 0.973 2.06 0.4 1.20", "111 Ga2Zn 1.001 1.68 0.7 0.83", "112 GaZn2 0.968 2.42 0.2 1.04", "113 InGa2 0.975 2.29 0.4 1.41", "114 In2GaZn 0.985 1.87 0.7 0.89", "115 InGaZn2 0.979 1.90 1.8 0.55", "116 In2Zn2 0.998 1.64 0.6 0.94", "117 InGaZn 0.984 1.91 0.3 1.01", "118 InGaZn 1.004 1.67 0.4 0.82", "119 Ga3 0.977 2.35 0.2 1.49", "120 InGaZn 0.973 2.09 2.0 0.00", "121 In4 1.054 1.49 0.7 0.97", "122 Ga3 1.055 1.43 0.4 1.42", "123 In3Ga 1.031 1.55 1.1 1.19", "124 Ga2Zn 0.970 2.33 0.6 0.42", "125 Ga2Zn 1.000 1.77 0.4 1.18", "126 InGa2 1.010 1.65 0.9 0.76", "127 In2Ga 1.011 1.62 0.5 0.88", "128 InGa2 0.982 2.04 0.5 1.15", "129 Ga2Zn 0.991 1.87 1.1 1.05", "130 In3Zn 0.986 1.78 0.5 1.24", "131 InGaZn2 0.978 2.09 0.4 1.05", "132 InGa2 0.973 2.11 0.8 1.16", "133 InGa2 1.002 1.75 0.3 1.07", "134 InGa2 0.980 2.00 0.3 1.05", "135 InGa3 1.049 1.43 0.7 1.49", "136 InGa2 0.979 2.52 0.3 1.56", "137 In2Ga 0.983 2.20 0.5 0.49", "138 InGa3 1.016 1.57 0.8 1.40", "139 In2Ga 0.975 1.94 0.3 0.63", "140 InGa2Zn 0.972 2.35 0.7 1.53", "141 In3Zn 0.982 1.98 0.8 1.11", "142 InGaZn 0.986 1.88 0.3 0.81", "143 InGa2 0.981 1.97 0.4 0.92", "144 InGaZn2 0.982 1.77 0.8 0.92", "145 InGa2 1.015 1.54 0.3 1.31", "146 InGaZn 1.019 1.63 0.5 1.00", "147 GaZn2 0.976 2.31 0.7 0.10", "148 InGaZn 0.973 2.22 1.0 0.45", "149 Ga2Zn 0.974 2.29 0.2 1.23", "150 InGa2Zn 1.002 1.65 1.3 0.64", "151 In2Zn2 0.969 2.10 0.7 1.11", "152 In2GaZn 0.980 2.03 1.4 0.69", "153 InGa2 0.988 1.93 0.3 0.73", "154 Ga3 1.010 1.66 1.1 1.05", "155 InGaZn 1.072 1.39 0.4 0.64", "156 In2GaZn 0.988 1.92 0.6 1.05", "157 Ga2Zn2 0.987 1.99 1.0 1.25", "158 Ga3 1.016 1.62 0.7 1.22", "159 Ga2Zn 0.978 1.93 0.4 1.37", "160 In2Zn2 0.984 1.85 0.4 1.50", "161 Ga2Zn 1.006 1.70 0.2 1.15", "162 InGaZn 0.981 1.79 1.2 0.53", "163 InGaZn 0.973 1.92 0.3 0.54", "164 In2Ga 0.984 1.68 0.5 0.77", "165 InZn3 0.969 2.50 1.0 0.94", "166 In2Ga2 0.993 1.82 0.7 1.03", "167 InGaZn2 0.976 2.34 0.9 0.51", "168 Ga2Zn 0.997 1.80 0.6 1.42", "169 InGa2Zn 0.970 2.34 1.1 1.49", "170 InGa2 0.980 1.90 0.4 0.79"], "mean_eV": 0.96, "standard_deviation_eV": 0.35, "mean_by_metals_eV": {"GaZn2": "0.50 at 3 sites", "InGaZn": "0.70 at 10 sites", "In2Ga": "0.73 at 9 sites", "InGaZn2": "0.79 at 6 sites", "In2GaZn": "0.88 at 5 sites", "InGa2": "0.99 at 17 sites", "In2Ga2": "1.04 at 3 sites", "In3Zn": "1.07 at 3 sites", "Ga2Zn": "1.07 at 10 sites", "Ga3": "1.14 at 9 sites", "InGa3": "1.17 at 3 sites", "InGa2Zn": "1.19 at 7 sites", "In2Zn2": "1.19 at 3 sites"}}, "O_on_which_no_minimum_was_kept": {"Ga2Zn": 1, "InGa2": 1}, "cell's_gap_eV": {"r²SCAN": 1.67, "HSE06": 2.81, "DD-PBE0": 3.88, "HISS": 3.77, "HSE06, relaxed": 2.84}, "lowest_at_charge_+1": [{"site": "O 120 (InGaZn)", "its_metals_in_the_perfect_film_(and_how_many_O_each_has)": "Ga at 1.82 Å (4 O), Zn at 2.01 Å (5 O), In at 2.10 Å (6 O)", "hydrogen_is": "a hydroxyl", "hydrogen": [{"nearest_O_Å": 0.973, "next_O_Å": 2.09, "between_those_O_Å": 2.72, "nearest_O's_metals": "Zn at 2.03 Å (4 O), In at 2.14 Å (6 O), In at 2.44 Å (6 O)", "Bader_charge_e": 0.59}], "H's_wavenumbers_cm⁻¹": [3612, 1008, 628], "film's_change": {"furthest_move": "Ga by 2.03 Å", "move_over_0.5_Å": "1 Ga, 8 O and 1 Zn", "bonds_broken": "2 In–O, 3 Ga–O and 1 Zn–O", "bonds_made": "3 Ga–O and 2 Zn–O"}, "atoms_within_3.5_Å_xyz": "H 0.00 0.00 0.00; O -0.13 0.82 0.51; O 1.28 -1.49 0.72; Zn -1.89 0.47 1.45; O -1.55 -1.45 1.44; In 1.83 0.17 1.82; In 0.85 2.43 -0.52; O -0.29 -1.54 -2.17; O -0.03 1.56 -2.35; O 2.61 1.33 0.17; Ga -0.06 -2.55 1.46; Ga 0.66 -0.07 -2.97; Ga -2.12 -1.23 -2.31; O 0.52 0.93 3.22; O -3.15 -1.07 -0.78", "formation_energy_eV": {"r²SCAN": -1.03, "HSE06": -0.9, "DD-PBE0": -0.49, "HISS": -0.7, "HSE06, relaxed": -0.86}, "notes": ["This site came from another search of the cell, and was added once this one had ended. No hop from it or form at −1 about it was tried here, so the long-range barrier and D hold only once it's in equilibrium with the other sites. The lowest way out of it that a search at a single site found was 1.19 eV high in r²SCAN.", "With this form undone and the film converged, the film gains −0.04 eV in r²SCAN, 0.03 eV in HSE06, 0.04 eV in DD-PBE0 and 0.11 eV in HISS. Only a gain in the search's r²SCAN is added back."]}, {"site": "O 104 (InGa2)", "its_metals_in_the_perfect_film_(and_how_many_O_each_has)": "Ga at 1.80 Å (4 O), Ga at 1.94 Å (6 O), In at 2.11 Å (6 O)", "hydrogen_is": "a hydroxyl", "hydrogen": [{"nearest_O_Å": 0.977, "next_O_Å": 2.23, "between_those_O_Å": 3.06, "nearest_O's_metals": "Ga at 1.96 Å (5 O), Ga at 2.11 Å (6 O), In at 2.39 Å (6 O)", "Bader_charge_e": 0.6}], "H's_wavenumbers_cm⁻¹": [3551, 1001, 824], "film's_change": {"furthest_move": "Ga by 0.34 Å"}, "atoms_within_3.5_Å_xyz": "H 0.00 0.00 0.00; O -0.58 0.73 0.30; O 1.35 -1.60 0.78; Ga -2.20 0.60 -0.79; O 1.36 1.17 -1.63; Ga 0.17 2.39 -0.75; O -0.24 -1.37 -2.32; In 0.26 1.20 2.48; Ga -0.04 -1.99 1.94; O 1.42 2.30 0.89; O -2.54 -1.19 -0.56; O -1.24 1.70 -2.02; O -0.78 -0.57 2.80; In 3.04 1.28 -0.48; In 0.40 0.58 -3.33", "formation_energy_eV": {"r²SCAN": -1.02, "HSE06": -0.8, "DD-PBE0": -0.35, "HISS": -0.4, "HSE06, relaxed": -0.77}}], "lowest_H⁻_at_charge_−1,_from_161_starts": [{"hydrogen_is": "H on metal", "hydrogen": [{"nearest_O_Å": 2.493, "its_metals": "Zn at 1.68 Å (3 O), Ga at 1.86 Å (4 O), Zn at 2.00 Å (4 O)", "Bader_charge_e": -0.48}], "H's_wavenumbers_cm⁻¹": [1424, 1123, 619], "film's_change": {"furthest_move": "O by 0.54 Å", "move_over_0.5_Å": "1 O", "bonds_broken": "1 Zn–O"}, "atoms_within_3.5_Å_xyz": "H 0.00 0.00 0.00; Zn 1.49 0.66 -0.40; Ga -1.35 -0.06 -1.28; Zn 0.26 -0.77 1.83; O -2.28 1.01 -0.08; O 2.23 -0.35 1.17; O -0.43 1.32 -2.14; O 0.49 -2.38 0.81; O -0.99 -1.74 -1.90; O -0.32 0.50 3.08; O 2.22 0.51 -2.22; O 2.23 2.37 0.18; In -1.49 2.86 -1.07; In 0.24 -3.27 -1.18", "formation_energy_eV": {"r²SCAN": 0.84, "HSE06": 0.69, "DD-PBE0": 0.23, "HISS": 0.29, "HSE06, relaxed": 0.64}}, {"hydrogen_is": "H on metal", "hydrogen": [{"nearest_O_Å": 2.427, "its_metals": "Ga at 1.70 Å (4 O), Ga at 1.99 Å (4 O)", "Bader_charge_e": -0.48}], "H's_wavenumbers_cm⁻¹": [1395, 874, 827], "film's_change": {"furthest_move": "O by 1.59 Å", "move_over_0.5_Å": "5 O, 1 In and 1 Zn", "bonds_broken": "2 In–O and 1 Ga–O", "bonds_made": "1 In–O and 2 Zn–O"}, "atoms_within_3.5_Å_xyz": "H 0.00 0.00 0.00; Ga 0.48 0.99 -1.31; Ga -0.60 0.27 1.88; O -2.22 0.26 0.96; O 1.06 2.30 -0.02; O 1.21 0.52 2.24; O -1.31 1.32 -1.92; O 1.62 -0.29 -2.11; Ga -2.53 0.51 -0.83; O 2.09 -1.94 0.40; O -0.90 -2.79 0.59; Ga 2.30 1.54 1.17; Ga 0.76 -3.04 -0.10; O -2.55 -1.21 -1.66; Zn 3.11 -0.92 -1.01; O -1.01 -1.01 3.14", "formation_energy_eV": {"r²SCAN": 0.89, "HSE06": 0.77, "DD-PBE0": 0.33, "HISS": 0.42, "HSE06, relaxed": 0.73}}], "level_(+1/−1)_with_H⁻_alone_at_−1,_from_the_conduction_edge_eV": {"r²SCAN": 0.93, "HSE06": 0.79, "DD-PBE0": 0.36, "HISS": 0.49, "HSE06, relaxed": 0.75}, "methods_agree_on_its_sign": true, "lowest_hydroxyls_beside_two_trapped_electrons_at_charge_−1,_from_392_starts": [{"hydrogen_is": "a hydroxyl", "hydrogen": [{"nearest_O_Å": 0.98, "next_O_Å": 2.18, "between_those_O_Å": 2.97, "nearest_O's_metals": "Ga at 1.92 Å (4 O), Zn at 2.25 Å (4 O), Zn at 2.26 Å (4 O)", "Bader_charge_e": 0.61}], "trapped_electrons": {"of_the_highest_filled_level": "Ga with 3 O has 23% (and gains 0.75 e), Zn with 4 O has 18% (and gains 0.31 e)", "closest_of_those_metals": "Ga–Zn at 2.46 Å, against 3.91 in the perfect film"}, "H's_wavenumbers_cm⁻¹": [3499, 979, 776], "film's_change": {"furthest_move": "Ga by 1.09 Å", "move_over_0.5_Å": "2 Ga and 4 O", "bonds_broken": "2 In–O and 1 Ga–O", "bonds_made": "3 Ga–O and 1 Zn–O"}, "atoms_within_3.5_Å_xyz": "H 0.00 0.00 0.00; O 0.37 -0.70 0.58; O -1.47 1.61 0.19; Ga -1.03 -1.13 1.80; O 0.46 1.74 -1.80; Zn 1.01 -2.32 -0.84; Zn 2.28 -0.17 1.68; In -0.64 2.01 2.17; O -1.69 0.28 2.71; O 1.13 0.86 2.88; Ga -0.69 3.01 -0.90; In 2.20 2.21 -0.83; O 0.60 3.10 0.69; O -2.05 -2.36 0.90; O -1.46 -0.45 -2.88; Ga -2.95 1.36 -0.87; Ga -0.04 -1.63 -2.95; O 3.34 0.85 0.42", "formation_energy_eV": {"r²SCAN": 0.4, "HSE06": 0.18, "DD-PBE0": -0.24, "HISS": -0.06, "HSE06, relaxed": 0.14}, "notes": ["It was relaxed from a minimum that the search at a single site met, and then tested and converged like the others.", "The film doesn't go back once this form is undone, but in r²SCAN stays 0.19 eV over where it began, which could hide a gain of its own."]}, {"hydrogen_is": "a hydroxyl", "hydrogen": [{"nearest_O_Å": 0.978, "next_O_Å": 2.14, "between_those_O_Å": 2.96, "nearest_O's_metals": "Ga at 1.90 Å (4 O), Zn at 2.13 Å (5 O), Zn at 2.18 Å (4 O)", "Bader_charge_e": 0.61}], "trapped_electrons": {"of_the_highest_filled_level": "In with 4 O has 32% (and gains 0.91 e), Ga with 4 O has 8% (and gains 0.19 e)", "closest_of_those_metals": "In–Ga at 3.00 Å, against 3.42 in the perfect film"}, "H's_wavenumbers_cm⁻¹": [3519, 1021, 677], "film's_change": {"furthest_move": "O by 1.71 Å", "move_over_0.5_Å": "2 O, 1 Zn and 1 In", "bonds_broken": "3 In–O, 1 Ga–O and 1 Zn–O", "bonds_made": "3 Zn–O"}, "atoms_within_3.5_Å_xyz": "H 0.00 0.00 0.00; O 0.30 -0.84 -0.41; O 0.37 2.11 -0.12; Ga -0.45 -1.17 -2.12; O 0.45 -0.60 2.43; Zn 1.03 -1.97 1.24; Zn 2.30 -0.34 -1.11; O 0.48 0.29 -2.77; In -0.48 2.11 -1.99; O -1.56 1.93 1.85; O 2.96 -1.39 0.41; In 2.07 2.36 1.05; O 3.10 1.32 -0.54; In -3.18 -1.15 -0.64; Ga -3.02 1.50 0.77", "formation_energy_eV": {"r²SCAN": 0.66, "HSE06": 0.46, "DD-PBE0": 0.04, "HISS": 0.26, "HSE06, relaxed": 0.41}, "notes": ["The film doesn't go back once this form is undone, but in r²SCAN stays 1.56 eV over where it began, which could hide a gain of its own."]}, {"hydrogen_is": "a hydroxyl", "hydrogen": [{"nearest_O_Å": 0.99, "next_O_Å": 1.69, "between_those_O_Å": 2.68, "nearest_O's_metals": "Zn at 2.06 Å (4 O), In at 2.21 Å (5 O), In at 2.36 Å (5 O)", "Bader_charge_e": 0.6}], "trapped_electrons": {"of_the_highest_filled_level": "In with 4 O has 24% (and gains 0.65 e), In with 5 O has 15% (and gains 0.40 e)", "closest_of_those_metals": "In–In at 2.81 Å, against 3.56 in the perfect film"}, "H's_wavenumbers_cm⁻¹": [3207, 1120, 883], "film's_change": {"furthest_move": "O by 1.14 Å", "move_over_0.5_Å": "1 O and 1 In", "bonds_broken": "2 In–O", "bonds_made": "1 Ga–O"}, "atoms_within_3.5_Å_xyz": "H 0.00 0.00 0.00; O -0.07 -0.98 -0.11; O 0.11 1.65 0.34; Zn 0.72 -1.40 1.74; Zn -1.54 1.28 1.35; Ga 1.09 1.84 -1.25; In 1.31 -1.50 -1.75; O 2.16 0.38 -1.54; O -0.49 -0.16 2.65; O -2.86 -0.01 0.70; In -2.18 -2.01 0.17; O 2.57 -1.01 1.12; O -0.26 -0.98 -3.02; O 0.25 2.01 -2.84", "formation_energy_eV": {"r²SCAN": 0.72, "HSE06": 0.45, "DD-PBE0": 0.01, "HISS": 0.18, "HSE06, relaxed": 0.41}}, {"hydrogen_is": "a hydroxyl", "hydrogen": [{"nearest_O_Å": 0.973, "next_O_Å": 2.5, "between_those_O_Å": 2.75, "nearest_O's_metals": "Ga at 1.98 Å (3 O), In at 2.22 Å (6 O), In at 2.50 Å (6 O)", "Bader_charge_e": 0.59}], "trapped_electrons": {"of_the_highest_filled_level": "Ga with 3 O has 21% (and gains 0.74 e), Zn with 3 O has 13% (and gains 0.28 e), Zn with 3 O has 10% (and gains 0.16 e)", "closest_of_those_metals": "Ga–Zn at 2.45 Å, against 3.29 in the perfect film"}, "H's_wavenumbers_cm⁻¹": [3627, 951, 771], "film's_change": {"furthest_move": "Ga by 1.01 Å", "move_over_0.5_Å": "1 Ga and 1 O", "bonds_broken": "1 In–O, 1 Ga–O and 2 Zn–O"}, "atoms_within_3.5_Å_xyz": "H 0.00 0.00 0.00; O -0.22 -0.20 -0.93; Ga 1.33 -1.17 -1.67; O -2.37 -0.09 0.79; O -0.38 1.94 1.70; Ga -1.92 1.70 0.76; In -2.15 -1.28 -1.06; O 1.52 2.27 -0.32; O 1.60 -0.62 2.17; In 0.58 1.86 -2.09; Zn 2.26 -1.69 0.76; O -1.15 2.79 -0.64; O 1.44 0.17 -3.03; O -0.97 -2.12 2.47; Ga 0.17 -0.92 3.27", "formation_energy_eV": {"r²SCAN": 0.79, "HSE06": 0.57, "DD-PBE0": 0.12, "HISS": 0.17, "HSE06, relaxed": 0.48}}], "that_level_with_the_lower_of_H⁻_and_a_hydroxyl_beside_two_trapped_electrons_eV": {"r²SCAN": 0.71, "HSE06": 0.54, "DD-PBE0": 0.12, "HISS": 0.32, "HSE06, relaxed": 0.5}, "methods_agree_on_that_one's_sign": true, "notes": ["The defect was undone at 66 minima of charge +1, and the film gained under 0.05 eV at each, in r²SCAN."], "run_times": ["rough r²SCAN relaxations of a search, in our DFT code, 184 runs (171 to 172 atoms): 89 to 2,741 s each on 4 vCPUs (AMD EPYC, Intel Xeon).", "r²SCAN single points at the search's sites, with the search for lower states, in our DFT code, 5 runs (172 atoms): 8 to 138 s each on one H200.", "rough r²SCAN relaxations of a search, in our DFT code, 2 runs (171 to 172 atoms): 50 to 83 s each on 8 vCPUs (AMD EPYC, Intel Xeon).", "r²SCAN single points at the search's sites, with the search for lower states, in our DFT code (172 atoms): 11 s on one H100.", "r²SCAN relaxation and single point, in our DFT code, 5 runs (171 to 172 atoms): 13 to 15 s each on one H200.", "single points in HSE06, DD-PBE0, HISS, with the search for lower states, in our DFT code, 14 runs (171 to 172 atoms): 36 to 67 s each on one H200.", "HSE06 relaxation and single point, in our DFT code, 5 runs (171 to 172 atoms): 21 to 29 s each on one H200.", "single points in r²SCAN, HSE06, DD-PBE0, HISS, with the search for lower states, in our DFT code (171 atoms): 118 s on one H200.", "single points in HSE06, with the search for lower states, in our DFT code (171 atoms): 37 s on one H200.", "single points in HSE06, DD-PBE0, HISS, with the search for lower states, in our DFT code, 13 runs (171 to 172 atoms): 41 to 102 s each on one H100.", "the whole cell's rough r²SCAN force constants, by finite differences, in our DFT code, 12 runs (172 atoms): 123 to 168 s each on one H200.", "r²SCAN saddle search and single point, in our DFT code, 10 runs (172 atoms): 13 to 28 s each on one H200.", "HSE06 saddle search and single point, in our DFT code, 9 runs (172 atoms): 27 to 57 s each on one H200.", "HSE06 saddle search and single point, in our DFT code, 7 runs (172 atoms): 30 to 59 s each on one H100.", "the molecule H₂ in each method, in our DFT code (2 atoms): 43 s on one H200.", "r²SCAN saddle search and single point, in our DFT code, 6 runs (172 atoms): 280 to 752 s each on 8 vCPUs (Intel Xeon).", "the whole cell's rough r²SCAN force constants, by finite differences, in our DFT code, 7 runs (172 atoms): 133 to 162 s each on one H100.", "r²SCAN relaxation and single point, in our DFT code, 2 runs (171 to 172 atoms): 18 to 21 s each on one H100.", "HSE06 relaxation and single point, in our DFT code, 5 runs (172 atoms): 23 to 37 s each on one H100.", "r²SCAN force constants by finite differences, in our DFT code, 4 runs (172 atoms): 13 to 18 s each on one H200.", "r²SCAN force constants by finite differences, in our DFT code (172 atoms): 17 s on one H100.", "r²SCAN relaxation and single point, in our DFT code, 6 runs (171 to 172 atoms): 214 to 583 s each on 8 vCPUs (AMD EPYC, AMD EPYC 9755, Intel Xeon).", "r²SCAN force constants by finite differences, in our DFT code, 4 runs (172 atoms): 327 to 732 s each on 8 vCPUs (AMD EPYC, AMD EPYC 9755, Intel Xeon)."]}